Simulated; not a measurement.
{"formula": "Sr2FeMoO6", "space_group": "I4/m", "property": "quasiparticle band gap", "method": {"name": "G₀W₀ from r²SCAN, without phonons or spin–orbit coupling", "program": "VASP 6.6.1", "known_error": "In our tests on 16 magnetic insulators of 3d metals, G₀W₀ from r²SCAN missed the measured gap, mostly an optical one, by 0.35 eV on average and by 1.1 at worst, and was usually too narrow, but in one more, which r²SCAN leaves nearly without a gap, it was 2.3 eV too narrow."}, "notes": ["The remaining notes are on the crystal's structure and ground state.", "The gap in r²SCAN+U may be too narrow, but a U on Mo or W can also open a gap in a crystal that is really a metal.", "r²SCAN+U can choose the wrong magnetic order, or give one to a crystal that really has none."], "caution": "The crystal's structure or ground state is in some doubt; see the notes after the results.", "structure": {"cell": {"a": 5.608, "c": 7.861}, "sites": [["Sr", "4d", 0, 0.5, 0.25], ["Fe", "2a", 0, 0, 0], ["Mo", "2b", 0, 0, 0.5], ["O", "4e", 0, 0, 0.2583], ["O", "8h", 0.2147, 0.2866, 0]], "relaxed_in": "r²SCAN+U (U = 2.5 eV on Fe and 2.7 eV on Mo)", "starting_structure": "a calculated one from the Materials Project"}, "values": {"band_gap_eV": null}, "ground_state": {"method": "r²SCAN+U", "program": "our DFT code", "energy_above_hull_meV_per_atom": 10, "band_gap_eV": 0.3, "magnetic_order": "antiferromagnetic", "kind_of_order_is_decided_in_this_method": false}, "notes_on_the_results": {"notes": ["G₀W₀ gives no result, since VASP's run in r²SCAN ended with no gap, and so would screen the crystal as a metal.", "The remaining notes are on the crystal's structure and ground state.", "The crystal lies 10 meV per atom above another structure of this formula, one from our own calculations in space group P2_1/c.", "The magnetic order is undecided, since the lowest states are too close to rank with confidence."]}, "run_times": {"this_property": ["VASP, ground state for G₀W₀, unfinished (40 atoms, 2 k-points): 8.8 min on 16 vCPUs (AMD EPYC)."]}}